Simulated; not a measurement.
{"formula": "KZnPuSe3", "space_group": "Cmcm", "property": "relaxed structure and formation energy", "method": {"name": "r²SCAN+rVV10", "program": "dft", "known_error": "On compounds of Pa to Cm in our tests, with or without rVV10, it missed over 50 measured formation enthalpies by 0.07 to 0.08 eV per atom and 147 volumes by 2.2% on average."}, "notes": ["A learned potential took the relaxation's first steps, and DFT finished it. No distortion of lower symmetry was looked for, except any that an order of spins or orbitals brings, so the crystal may be unstable against one.", "The values with spin–orbit coupling rest on a further run, with no atom moved and the spins started along c. All the others leave it out. With Pa to Cm we haven't tested the coupling's effect on the formation energy against measurement, and it can differ much between functionals and between programs.", "The hull is built from a list of measured and predicted phases of these elements, in the same method. Most of those were relaxed by a learned potential and then loosely by DFT, which in a few left the potential's cell as it was.", "In our tests the cohesive energies of Th to Cm missed by up to 1 eV per atom.", "The density takes Pu's mass number as 244.", "A label such as Se1 counts that element's sites, in the structure's order.", "The formation energy is relative to bcc K, hcp Zn, distorted δ-Pu (not its usual form, antiferromagnetic in r²SCAN+rVV10, unlike the real metal) and trigonal Se.", "Our list of phases has no other structure of this formula, so none was compared.", "A partly filled 5f shell has several states in r²SCAN, and a calculation can end in one that is up to 0.1 eV per atom above the lowest, with another gap and another ranking of the magnetic orders.", "The moments on plutonium are the spins alone, without the orbital moment, which opposes the spin and is usually as large or larger. The real moments on plutonium, and their order, may be quite different, or they may vanish. With five 5f electrons plutonium's real moment is about 1 μB at most, and with six it is zero, so a larger spin here doesn't mean a larger real moment.", "Plutonium has no stable isotope, so this crystal is radioactive.", "r²SCAN+rVV10 can choose the wrong magnetic order, or give one to a crystal that really has none."], "caution": "Some of these results are doubtful; see the notes after them.", "values": {"formation_energy_eV_per_atom": -1.483, "energy_above_hull_meV_per_atom": 18, "cohesive_energy_eV_per_atom": 3.89, "band_gap_eV": 0.55, "gap_is_direct": false, "least_direct_gap_eV": 0.7, "density_g_per_cm3": 5.84, "volume_Å3_per_atom": 27.76, "magnetic_order": "ferromagnetic", "kind_of_order_is_decided_in_this_method": false, "net_moment_μB_per_formula_unit": 5.0, "formation_energy_with_spin_orbit_eV_per_atom": -1.466, "band_gap_with_spin_orbit_eV": 0.5, "dimensions_of_bonding": 3, "is_polar": false, "nearest_neighbours_Å": {"Zn–Se": 2.42, "Pu–Se": 2.91, "K–Se": 3.31}, "neighbours": {"K": "8 Se (2 at 3.31, 4 at 3.39 and 2 at 3.92 Å) and 2 Zn at 3.72 Å [1 more Se at 4.57 Å]", "Zn": "4 Se (2 at 2.42 and 2 at 2.56 Å) [ZnSe₄ tetrahedron]", "Pu": "6 Se (4 at 2.91 and 2 at 2.95 Å) [PuSe₆ octahedron]", "Se1": "2 Zn at 2.56 Å (109° apart), 2 Pu at 2.95 Å and 2 K at 3.31 Å", "Se2": "1 Zn at 2.42 Å, 2 Pu at 2.91 Å and 3 K (2 at 3.39 and 1 at 3.92 Å)"}, "shortest_distances_of_other_pairs_Å": {"Zn–Pu": 3.53}, "lowest_mixture_of_other_formulas": [{"formula": "KPuSe2", "space_group": "R-3m", "share_of_atoms": 0.667, "formation_energy_eV_per_atom": -1.837, "structure_is_from": "Alexandria"}, {"formula": "ZnSe", "space_group": "F-43m", "share_of_atoms": 0.333, "formation_energy_eV_per_atom": -0.828, "structure_is_from": "the Materials Project"}], "energy_above_that_mixture_meV_per_atom": 18}, "structure": {"cell": {"a": 4.173, "b": 14.28, "c": 11.182}, "sites": [["K", "4c", 0, 0.2541, 0.25], ["Zn", "4c", 0, 0.5387, 0.25], ["Pu", "4a", 0, 0, 0], ["Se", "4c", 0, 0.9343, 0.25], ["Se", "8f", 0, 0.3684, 0.569]], "relaxed_in": "r²SCAN+rVV10", "before_relaxation": {"source": "a calculated one from the Alexandria database", "space_group": "Cmcm", "cell": {"a": 4.204, "b": 14.852, "c": 11.122}, "sites": [["K", "4c", 0, 0.2513, 0.25], ["Zn", "4c", 0, 0.5338, 0.25], ["Pu", "4a", 0, 0, 0], ["Se", "4c", 0, 0.9336, 0.25], ["Se", "8f", 0, 0.3743, 0.5668]]}}, "notes_on_the_results": {"notes": ["Through its 4 Se, Zn shares edges with 4 Pu, and corners with 2 Zn (Zn–Se–Zn 109°). Through its 6 Se, Pu shares edges with 4 Zn and 2 Pu, and corners with 2 Pu (Pu–Se–Pu 143°). That count leaves out K.", "The magnetic order is undecided, since the lowest states are too close to rank with confidence.", "The band gap is indirect, from Γ to the zone-boundary point k = (0.5, 0.5, 0). Both edges of the gap belong to the majority spin. The least direct gap within one spin lies at the zone-boundary point k = (0.5, 0.5, 0). r²SCAN puts the filled 5f levels of plutonium too high and the empty ones too low, so the real gap may be much wider than r²SCAN's. Here k is in the reciprocal axes of the conventional cell.", "Spin–orbit coupling changes the gap by at most a third, and on average narrows the direct gaps by under a third of the least one, so the bands are taken not to be inverted by it."]}, "run_times": {"relaxation_and_ground_state": ["The learned potential PET-OMat, first guess at the structure, which DFT may not use (12 atoms): 5 s on 4 vCPUs (AMD EPYC).", "r²SCAN+rVV10 single point, 3 runs (12 atoms, spin-polarised): from 99 s (48 k-points, light settings) to 2.4 min (24 k-points) on 4 vCPUs (Intel Xeon), summing to 6.1 min.", "r²SCAN+rVV10 single point, 14 runs (spin-polarised): from 25 s (12 atoms, 48 k-points, light settings) to 8.2 min (48 atoms, 32 k-points, light settings) on 16 vCPUs (Intel Xeon), summing to 24 min.", "r²SCAN+rVV10 relaxation (12 atoms, 81 k-points, spin-polarised, 6 steps): 4.0 min on 16 vCPUs (Intel Xeon).", "r²SCAN+rVV10 single point with band energies, 4 runs (12 atoms, spin-polarised): from 46 s (48 k-points, bands at 14 k-points) to 2.2 min (144 k-points, bands at 99 k-points) on 16 vCPUs (Intel Xeon), summing to 5.9 min.", "r²SCAN+rVV10+SOC single point with band energies, 2 runs (12 atoms, 48 k-points): 10 min (bands at 14 k-points) and 22 min (with a search for the band edges over many further k-points) on 16 vCPUs (Intel Xeon).", "Together these used 18 vCPU-hours."]}}